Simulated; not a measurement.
{"formula": "GaN", "space_group": "P4_2/mnm", "property": "phonon spectrum", "method": {"name": "harmonic phonons by finite displacements in r²SCAN", "program": "The DFT code for the forces and phonopy 4.13 for the dynamical matrices, with our own scripts for the force constants, their interpolation and the sums", "known_error": "In our tests of r²SCAN on insulators without moments, the highest optical frequency at Γ, without any longitudinal shift, was typically 1.3% from the measured one (91 crystals) and the entropy at 298 K 1.2% (62), with nine in ten within about 6 and 4%, but one soft polar mode was 30% too low. Those tests had phonopy's usual interpolation, and not this one, which hasn't been tested against measurement. It's least sure for the softest sound waves, which it can make too stiff or too soft, and so for the displacements, above all in layers, chains or molecules."}, "notes": ["The force constants are from frozen waves at 7 distinct wavevectors, on a superlattice that is at least 12 Å across.", "The LO–TO splitting is from Born charges and ε∞ found by perturbation theory with r²SCAN.", "The optical frequencies at Γ are without the shift of the longitudinal modes.", "The sums over the modes are given whether or not the crystal survives to each temperature, and leave out anharmonicity and thermal expansion.", "An instability between the calculated wavevectors could be missed, as could a weak one to a uniform strain.", "The Debye temperature is that of a Debye spectrum with the same mean frequency, and can lie far from the usual one, which rests on the sound waves.", "The remaining notes are on the crystal's structure and ground state.", "The gap in r²SCAN is typically 20 to 30% too narrow, by our tests."], "structure": {"cell": {"a": 5.468, "c": 3.182}, "sites": [["Ga", "4f", 0.1792, 0.1792, 0], ["N", "4g", 0.1828, 0.8172, 0]], "relaxed_in": "r²SCAN", "starting_structure": "a calculated one from the Alexandria database"}, "values": {"has_imaginary_modes": false, "highest_frequency_cm-1": 783, "optical_frequencies_at_gamma_cm-1": [81, 130, 130, 197, 227, 236, 288, 288, 354, 391, 493, 493, 586, 613, 613, 617, 641, 641, 658, 671, 751], "highest_longitudinal_frequency_at_gamma_cm-1": 783, "frequencies_at_zone_boundary_cm-1": {"X": [100, 100, 112, 112, 172, 172, 194, 194, 201, 201, 325, 325, 478, 478, 574, 574, 609, 609, 643, 643, 661, 661, 749, 749], "R": [134, 134, 171, 171, 188, 188, 242, 242, 324, 324, 324, 324, 486, 486, 514, 514, 602, 602, 692, 692, 717, 717, 727, 727], "M": [137, 137, 142, 142, 152, 152, 171, 171, 235, 235, 305, 305, 504, 504, 568, 568, 616, 616, 638, 638, 654, 654, 761, 761], "A": [141, 141, 150, 150, 168, 168, 209, 209, 343, 343, 356, 356, 487, 487, 501, 501, 621, 621, 676, 676, 694, 694, 740, 740], "Z": [177, 177, 182, 182, 188, 188, 266, 266, 292, 292, 301, 301, 500, 500, 512, 512, 616, 616, 689, 689, 708, 708, 741, 741]}, "dispersion_cm-1": {"(ζ, 0, 0)": {"ζ = 0": [0, 0, 0, 81, 130, 130, 197, 227, 236, 288, 289, 354, 391, 493, 586, 588, 613, 613, 617, 641, 658, 671, 743, 751], "ζ = 1/8*": [30, 32, 53, 90, 129, 134, 196, 224, 228, 282, 293, 351, 403, 492, 585, 586, 611, 613, 621, 644, 657, 670, 743, 751], "ζ = 1/4*": [57, 63, 105, 108, 123, 145, 192, 211, 215, 266, 302, 345, 429, 491, 580, 582, 609, 612, 628, 649, 654, 668, 745, 751], "ζ = 3/8*": [81, 91, 114, 119, 155, 158, 184, 196, 203, 238, 313, 335, 457, 488, 575, 577, 609, 611, 635, 649, 656, 665, 747, 750], "ζ = 1/2": [100, 100, 112, 112, 172, 172, 194, 194, 201, 201, 325, 325, 478, 478, 574, 574, 609, 609, 643, 643, 661, 661, 749, 749]}, "(ζ, ζ, 0)": {"ζ = 0": [0, 0, 0, 81, 130, 130, 197, 227, 236, 288, 289, 354, 391, 493, 586, 588, 613, 613, 617, 641, 658, 671, 743, 751], "ζ = 1/8*": [40, 42, 78, 97, 131, 134, 195, 220, 221, 280, 294, 349, 412, 493, 584, 585, 610, 614, 623, 643, 656, 670, 743, 753], "ζ = 1/4*": [80, 82, 126, 135, 142, 149, 186, 187, 204, 264, 300, 335, 454, 497, 577, 578, 610, 615, 631, 648, 651, 664, 748, 756], "ζ = 3/8*": [117, 117, 140, 150, 152, 156, 170, 184, 208, 246, 303, 317, 490, 502, 570, 571, 613, 615, 636, 643, 652, 657, 757, 759], "ζ = 1/2": [137, 137, 142, 142, 152, 152, 171, 171, 235, 235, 305, 305, 504, 504, 568, 568, 616, 616, 638, 638, 654, 654, 761, 761]}, "(0, 0, ζ)": {"ζ = 0": [0, 0, 0, 81, 130, 130, 197, 227, 236, 288, 288, 354, 391, 493, 493, 586, 613, 613, 641, 641, 658, 671, 751, 783], "ζ = 1/8*": [52, 52, 97, 105, 161, 161, 218, 225, 238, 281, 281, 346, 401, 496, 496, 581, 630, 630, 639, 639, 667, 673, 752, 780], "ζ = 1/4*": [102, 102, 129, 193, 203, 203, 218, 245, 253, 273, 273, 329, 425, 503, 503, 565, 629, 629, 665, 665, 681, 686, 751, 769], "ζ = 3/8*": [145, 145, 162, 203, 203, 206, 250, 261, 271, 289, 289, 310, 460, 510, 510, 537, 620, 620, 684, 684, 696, 702, 745, 754], "ζ = 1/2": [177, 177, 182, 182, 188, 188, 266, 266, 292, 292, 301, 301, 500, 500, 512, 512, 616, 616, 689, 689, 708, 708, 741, 741]}}, "density_of_states": {"bin_width_cm-1": 40, "percent_of_modes": [0, 1, 3, 10, 12, 8, 4, 6, 5, 0, 1, 2, 8, 4, 2, 9, 8, 8, 8, 0]}, "mean_frequency_cm-1": 416, "mean_frequency_by_element_cm-1": {"Ga": 241, "N": 591}, "debye_temperature_of_the_mean_frequency_K": 798, "widest_gap_cm-1": 35, "branch_groups": [{"branches": 12, "range_cm-1": [0, 356], "kinetic_energy_percent": {"Ga": 93}}, {"branches": 4, "range_cm-1": [391, 588], "kinetic_energy_percent": {"N": 91}}, {"branches": 6, "range_cm-1": [602, 717], "kinetic_energy_percent": {"N": 93}}, {"branches": 2, "range_cm-1": [727, 783], "kinetic_energy_percent": {"N": 94}}], "zero_point_energy_meV_per_atom": 77.3, "vibrational_free_energy_meV_per_atom": {"50 K": 77, "100 K": 76, "200 K": 69, "298 K": 55, "600 K": -20, "1000 K": -175}, "vibrational_entropy_J_per_K_mol_atoms": {"50 K": 0.7, "100 K": 3.5, "200 K": 10.3, "298 K": 16.5, "600 K": 30.8, "1000 K": 42.7}, "isochoric_heat_capacity_J_per_K_mol_atoms": {"50 K": 2.0, "100 K": 6.6, "200 K": 13.3, "298 K": 17.6, "600 K": 22.6, "1000 K": 24.0}, "isochoric_specific_heat_at_298_K_J_per_g_K": 0.42, "mean_on_site_force_constant_N_per_m": {"Ga": 303, "N": 306}, "rms_displacement_along_one_axis_at_298_K_Å": {"Ga": 0.06, "N": 0.064}, "rms_displacement_along_one_axis_at_0_K_Å": {"Ga": 0.035, "N": 0.049}, "rms_displacement_by_axis_at_298_K_Å": {"Ga": {"c": 0.057, "perpendicular to c": 0.062}, "N": {"c": 0.062, "perpendicular to c": 0.066}}}, "measured": ["Measured on GaN (P63mc): Debye temperature 600 K (298 K).", "Measured on GaN (wurtzite, P63mc): Debye temperature 600 K.", "Measured on GaN (wurtzite, P63mc): heat capacity 35.3 J/(mol K) (300 K).", "Measured on GaN (P63mc): heat capacity 35.4 J/(mol K) (single crystal, 298 K, DSC).", "Measured on GaN (P63mc): heat capacity 35.4 J/(mol K), or 17.7 J/(K·mol of atoms) (single crystal, 298 K, DSC).", "Measured on GaN (F-43m): highest zone-centre phonon 552 cm⁻¹.", "Measured on GaN (P63mc): standard entropy 36.4 J/(mol K) (give or take 1.5, at 298 K, by low-temperature heat-capacity calorimetry).", "Measured on GaN (P63mc): standard entropy 36.5 J/(mol K), or 18.25 J/(K·mol of atoms) (powder, 298 K, heat-capacity calorimetry).", "Measured on GaN (P63mc): standard entropy 36.4 J/(mol K), or 18.2 J/(K·mol of atoms) (give or take 1.5, at 298 K, by low-temperature heat-capacity calorimetry).", "Measured on GaN (wurtzite, P63mc): zone-centre LO phonon 744 cm⁻¹ (single crystal, A1).", "Measured on GaN (wurtzite, P63mc): zone-centre LO phonon 743 cm⁻¹ (E1).", "Measured on GaN (wurtzite, P63mc): zone-centre LO phonon 91 meV (298 K)."], "ground_state": {"method": "r²SCAN", "program": "dft", "energy_above_hull_meV_per_atom": 56, "magnetic_order": "none"}, "notes_on_the_results": {"notes": ["For the interpolation, each force constant, apart from the dipoles' part, which is summed by Ewald's method, is shared among its pair's periodic images, with weights that fall as the seventh power of their distance, and the shares are then adjusted to meet Born and Huang's conditions of rotational invariance and zero stress. That leaves the modes at the superlattice's own wavevectors as they were calculated.", "The zone's boundary is listed only where a wave doubles the cell. The softest mode there has 85% of its kinetic energy on Ga and 15% on N, and moves the atoms mostly along c.", "The dispersion's lines are in the reciprocal axes of the conventional cell, and run from Γ up to the wave that doubles the primitive cell. A point with * is interpolated, which is least sure for the lowest branches, and can make a real mode imaginary, or an imaginary one real. At ζ = 0 the longitudinal modes have their shift for that direction.", "The remaining notes are on the crystal's structure and ground state.", "The crystal lies 56 meV per atom above another structure of this formula, one from the Materials Project in space group P6_3mc."]}, "run_times": {"this_property": ["r²SCAN single point, 5 runs (8 atoms, 256 k-points): 8 to 16 s each on 4 vCPUs (AMD EPYC), summing to 70 s.", "r²SCAN single point, 20 runs: from 7 s (16 atoms, 128 k-points) to 35 s (32 atoms, 64 k-points) on 16 vCPUs (AMD EPYC), summing to 4.6 min.", "r²SCAN DFPT permittivity and Born charges with their ground state (8 atoms, 160 k-points, further k-points of its own for the field's response): 19 s on 4 vCPUs (AMD EPYC).", "phonopy, phonon spectrum and thermal properties from given force constants (8 atoms): 2 s on 4 vCPUs (AMD EPYC).", "phonopy, phonon spectrum and thermal properties from given force constants (8 atoms): 6 s on 1 vCPU (Intel Xeon).", "phonopy, phonon density of states from given force constants (8 atoms): 2 s on 1 vCPU (Intel Xeon).", "phonopy, phonon dispersion from given force constants (8 atoms): 1 s on 1 vCPU (Intel Xeon).", "Together these used 79 vCPU-minutes."]}}